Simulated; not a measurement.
{"formula": "PtInGa3", "space_group": "P2_1/m", "property": "optical response and colour of a metal", "method": {"name": "r²SCAN", "program": "dft", "known_error": "In our tests on 21 metals, its reflectance near 633 nm missed the measured one by 4 percentage points in the median, but by 19 to 28 in copper, TiN and AuAl₂, and in an earlier test by 38 in VN."}, "notes": ["The spectrum is that of independent particles, without local fields or spin–orbit coupling. The free electrons' damping isn't calculated, but taken as 0.1 eV. The transitions between bands are smeared by 0.1 eV, and their lifetimes, which would smooth peaks and dips, are left out.", "A reflectance is a flat surface's at normal incidence, and the colour is that of its mirror reflection in daylight. They and ε are means over polarisations. The film is free-standing and has that mean ε, and the sunlight is AM1.5G. The sphere is far smaller than the wavelength, and a value for a range is a mean over photon energy.", "The lowest plasmon is taken as the first energy at which ε₁ rises through zero with an ε₂ under 2, or under 5 if that zero is sharp. The strongest peak of energy loss can lie far higher. Over 8 eV ε₁ often grazes zero, so the plasmon can be many eV wide, and another zero could have counted. Its energy hasn't been tested against measurement."], "values": {"unscreened_plasma_energy_of_free_electrons_eV": 5.76, "least_unscreened_plasma_energy_over_polarisations_eV": 4.15, "polarisation_of_plasmon_and_onset": "in the direction in which the crystal conducts best", "lowest_plasmon_eV": 14.28, "interband_onset_eV": null, "reflectance_percent": {"450 nm": 71, "550 nm": 70, "633 nm": 69, "650 nm": 70}, "permittivity_at_633_nm": {"ε1": -14, "ε2": 31}, "interband_ε2": {"0.5 eV": 78, "0.75 eV": 57, "1 eV": 57, "1.25 eV": 58, "1.5 eV": 47, "2 eV": 30, "3 eV": 15, "5 eV": 5.8}, "plasmonic_quality_−ε1/ε2_at_633_nm": 0.44, "colour_CIELAB": {"L*": 87, "a*": 0, "b*": -1, "C*": 1}, "sunlight_absorbed_by_an_opaque_piece_percent": 28, "daylight_through_a_10_nm_film_percent": 12, "width_of_hyperbolic_range_eV": 0.0, "absorption_of_a_small_sphere_in_water_um2_per_um3": {"400 to 700 nm": 9.3, "700 to 1350 nm": 2.6}, "mean_interband_ε2_from_800_to_2500_nm": 58}, "structure": {"cell": {"a": 6.339, "b": 3.853, "c": 7.995, "beta": 110.36}, "sites": [["Pt", "2e", 0.0044, 0.25, 0.2524], ["In", "2e", 0.3469, 0.25, 0.8448], ["Ga", "2e", 0.4253, 0.25, 0.3459], ["Ga", "2e", 0.8336, 0.25, 0.9033], ["Ga", "2e", 0.8499, 0.25, 0.5153]], "relaxed_in": "r²SCAN", "starting_structure": "a calculated one from the Alexandria database"}, "ground_state": {"method": "r²SCAN", "program": "dft", "energy_above_hull_meV_per_atom": 65, "magnetic_order": "none"}, "notes_on_the_results": {"notes": ["The free electrons' plasma energy is 5.76 eV (6.8 along b, 6.0 at 8° from a and 4.2 nearly perpendicular to the ab plane). The plasmon is given for light polarised in the direction in which the crystal conducts best. With the transitions between bands, the lowest plasmon lies at 14.28 eV, where that polarisation's ε₁ rises through zero and ε₂, with the free electrons' part, is 0.57.", "For light polarised in the direction in which the crystal conducts best, the ε₂ of the transitions between bands is already over 1 at 0.3 eV, the lowest energy that is looked at, so no onset is given. A clear window, in which it stays under 1 just above the plasmon, is looked for only where the plasmon lies under 5 eV.", "At 633 nm, depending on the polarisation, the reflectance runs from 65 to 71%, a contrast of 6 points.", "The absorption of a small sphere of it in water has no strong, clear peak between 0.5 and 5 eV, but rises to 87 μm² per μm³ by 5 eV. The sphere's plasmon needs ε₁ near −3.5 and a small ε₂.", "From 0.61 eV to 1.30 eV, ε₁ is negative for one polarisation and positive for another. But to count as hyperbolic it has to be larger in size than ε₂ in both, and no such range is 0.05 eV wide. Within that stretch it comes nearest at 0.92 eV, where ε is −30 + 57i along b and 23 + 63i at 41° from c."]}, "run_times": {"this_property": ["r²SCAN single point with independent-particle optics (10 atoms, 324 k-points, 136 bands, k·p interpolation between the k-points): 2.9 min on 4 vCPUs (AMD EPYC)."]}}